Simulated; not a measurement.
{"formula": "SrCu6Sn2", "space_group": "P4/mmm", "property": "band gap", "method": {"name": "HSE06, without phonons or spin–orbit coupling", "program": "dft", "known_error": "In our tests HSE06 closed several narrow gaps, of up to 0.3 eV, and an optical one of 0.75 eV. A zero can also be false where the real crystal has a lower symmetry."}, "structure": {"cell": {"a": 4.344, "c": 8.376}, "sites": [["Sr", "1a", 0, 0, 0], ["Cu", "1b", 0, 0, 0.5], ["Cu", "1d", 0.5, 0.5, 0.5], ["Cu", "4i", 0, 0.5, 0.3484], ["Sn", "2h", 0.5, 0.5, 0.1766]], "relaxed_in": "r²SCAN", "starting_structure": "a calculated one from the Alexandria database"}, "values": {"band_gap_eV": 0.0, "band_gap_with_spin_orbit_eV": null}, "ground_state": {"method": "r²SCAN", "program": "dft", "energy_above_hull_meV_per_atom": 98, "band_gap_eV": 0.0, "band_gap_with_spin_orbit_eV": 0.0, "magnetic_order": "none"}, "notes_on_the_results": {"notes": ["HSE06 with spin–orbit coupling wasn't run, since so plain a metal would have no gap with it either."]}, "run_times": {"this_property": ["HSE06 single point with band energies (9 atoms, 108 k-points, bands at 8 k-points): 15 s on 16 vCPUs (AMD EPYC)."]}}